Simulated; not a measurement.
{"formula": "Tl6SnBr8", "space_group": "R-3", "property": "effective masses", "method": {"name": "r²SCAN+rVV10 without spin–orbit coupling or phonons, as the bare bands' conductivity masses, averaged over each edge's carriers at 300 K", "program": "The DFT code and BoltzTraP2 26.3.1"}, "notes": ["A carrier's mass is the harmonic mean over directions.", "The distance to the next band is the least at one k-point, among the states within 0.1 eV of the edge.", "Spin–orbit coupling on its heavy atoms can change the masses markedly.", "Coordinates of k are in the reciprocal axes of the conventional cell.", "The remaining notes are on the crystal's structure and ground state.", "Without spin–orbit coupling, the gap in r²SCAN+rVV10 of a halide of Tl or Pb is typically about 10% too narrow.", "With spin–orbit coupling a gap in r²SCAN+rVV10 is usually too narrow, so it needn't be nearer the real one than the gap without."], "caution": "Some of these results are doubtful; see the notes after them.", "values": {"electron_mass_mₑ": 0.83, "electron_masses_by_direction_mₑ": {"in the ab plane": 0.92, "along c": 0.71}, "electron_density_of_states_mass_mₑ": 2.5, "effective_density_of_conduction_states_at_300_K_per_cm3": 9.8e+19, "conduction_bottom_at": "near k = (0.6, −0.34, 0.79)", "distance_to_the_next_conduction_band_eV": 0.04, "hole_mass_mₑ": 3.5, "hole_masses_by_direction_mₑ": {"in the ab plane": 2.9, "along c": 6.5}, "hole_density_of_states_mass_mₑ": 7.5, "effective_density_of_valence_states_at_300_K_per_cm3": 5.2e+20, "valence_top_at": "near k = (0.36, 0.14, 0.16)", "distance_to_the_next_valence_band_eV": 0.47}, "structure": {"cell": {"a": 9.709, "c": 19.192}, "sites": [["Tl", "18f", 0.0134, 0.4008, 0.9221], ["Sn", "3a", 0, 0, 0], ["Br", "6c", 0, 0, 0.3331], ["Br", "18f", 0.0037, 0.2528, 0.0873]], "relaxed_in": "r²SCAN+rVV10", "starting_structure": "a calculated one from the Alexandria database"}, "ground_state": {"method": "r²SCAN+rVV10", "program": "dft", "energy_above_hull_meV_per_atom": 35, "magnetic_order": "none"}, "notes_on_the_results": {"on_the_method": {"known_error": "We have no test on bands as narrow as its holes', whose masses depend strongly on the functional, and whose real carriers often hop as small polarons."}}, "run_times": {"this_property": ["r²SCAN+rVV10 single point with band energies, 5 runs (15 atoms, 3×3×3 k-mesh): from 8 s (bands at 23 k-points) to 54 s (bands at 320 k-points) on 16 vCPUs (Intel Xeon), summing to 2.5 min.", "r²SCAN+rVV10 single point with band energies (15 atoms, 3×3×3 k-mesh, bands at 2 k-points): 14 s on 4 vCPUs (Intel Xeon).", "BoltzTraP2, band interpolation and Boltzmann transport (15 atoms, 4 bands, 427 irreducible k-points): 5 s on 4 vCPUs (AMD EPYC).", "Together these used 42 vCPU-minutes."]}}